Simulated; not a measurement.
{"formula": "YRh4Ge2", "space_group": "Pnma", "property": "Bader charges", "method": {"name": "r²SCAN, with Bader's analysis of the density", "program": "our DFT code", "known_error": "In our tests on over 100 crystals, our DFT code's and VASP's mean charges of an element differed by 0.01 e in the median, and by about 0.3 e at most, in perchlorates, where our DFT code's match a calculation with all the electrons."}, "notes": ["Sites are numbered by element in the order of the structure's list, and are given only where an element's atoms differ by 0.05 e or more.", "A Bader charge is not an oxidation state: in a salt it's usually smaller, and in an alloy it also counts how the atoms share the space.", "Our own script averages the atoms' charges, and gives any maximum of the density on a bond between two like atoms of a non-metal or metalloid to those atoms.", "Electrons between the atoms, as in an electride, count as an atom's unless the density has a maximum there."], "structure": {"cell": {"a": 11.398, "b": 4.182, "c": 9.128}, "sites": [["Y", "4c", 0.1741, 0.25, 0.1503], ["Rh", "4c", 0.0021, 0.25, 0.8847], ["Rh", "4c", 0.1543, 0.25, 0.4963], ["Rh", "4c", 0.2308, 0.25, 0.8129], ["Rh", "4c", 0.4388, 0.25, 0.1719], ["Ge", "4c", 0.3617, 0.25, 0.4147], ["Ge", "4c", 0.4414, 0.25, 0.8818]], "relaxed_in": "r²SCAN", "starting_structure": "a calculated one from the Materials Project"}, "values": {"mean_charges_e": {"Y": 1.75, "Rh": -0.58, "Ge": 0.28}, "charges_of_unlike_sites_e": {"Rh1": -0.63, "Rh2": -0.51, "Rh3": -0.65, "Rh4": -0.52, "Ge1": 0.23, "Ge2": 0.33}, "mean_basin_volumes_Å3": {"Y": 13.4, "Rh": 17.3, "Ge": 13.1}}, "ground_state": {"method": "r²SCAN", "program": "our DFT code", "energy_above_hull_meV_per_atom": 0, "magnetic_order": "none"}, "run_times": {"this_property": ["Our DFT code, r²SCAN single point with Bader charges (28 atoms, 216 k-points): 77 s on 16 vCPUs (AMD EPYC)."]}}